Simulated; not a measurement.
{"formula": "RbGdCl4", "space_group": "P2/c", "property": "refractive index and optical absorption", "method": {"name": "r²SCAN+rVV10 by independent particles, moved to HSE06's gap, without excitons, local fields, phonons or spin–orbit coupling", "program": "dft", "known_error": "We have no test on magnets, and in our tests on 54 other crystals with direct gaps over 1.2 eV, it missed the refractive index measured below the gap by 3% on average."}, "notes": ["In a magnet one shift for all transitions is crude, and those within an ion's own shell, which colour many such crystals, are missing. r²SCAN+rVV10 misplaces the f levels of Gd, so the transitions from or to them are unreliable.", "The onsets rest on HSE06's gap, which is too narrow in such halides, and leave out excitons, which lower a real edge and so take back part of that error. In our tests on five, that gap lay from 1.5 eV under the measured edge of absorption to 0.3 above it.", "The remaining notes are on the crystal's structure and ground state.", "The gap of a halide in r²SCAN+rVV10 is typically 25 to 35% too narrow, by our tests.", "r²SCAN+rVV10 can choose the wrong magnetic order, or give one to a crystal that really has none."], "caution": "The crystal's structure or ground state is in some doubt; see the notes after the results.", "values": {"refractive_index_at_long_wavelengths": 1.62, "electronic_permittivity": 2.63, "refractive_index_at_589_nm": 1.64, "refractive_index_at_589_nm_by_polarisation": {"at 18° from c": 1.62, "along b": 1.64, "at 27° from a": 1.66}, "birefringence_at_long_wavelengths": 0.037, "birefringence_at_589_nm": 0.04, "abbe_number": 55, "onset_of_direct_absorption_at_1_per_μm_eV": 6.27, "onset_above_band_gap_eV": 0.17, "onset_of_direct_absorption_at_10_per_μm_eV": 7.62, "direct_absorption_at_589_nm_per_μm": 0, "efficiency_of_an_ideal_solar_cell_0.5_μm_thick_by_direct_absorption_percent": 0.0}, "structure": {"cell": {"a": 7.359, "b": 7.266, "c": 7.193, "beta": 99.08}, "sites": [["Rb", "2e", 0, 0.2315, 0.25], ["Gd", "2f", 0.5, 0.6746, 0.25], ["Cl", "4g", 0.2689, 0.0797, 0.6094], ["Cl", "4g", 0.282, 0.4331, 0.0022]], "relaxed_in": "r²SCAN+rVV10", "starting_structure": "a calculated one, made by putting other elements into a structure from the Materials Project or the Crystallography Open Database and relaxing it with the learned potential PET-OMat"}, "ground_state": {"method": "r²SCAN+rVV10", "program": "dft", "energy_above_hull_meV_per_atom": 63, "magnetic_order": "antiferromagnetic", "kind_of_order_is_decided_in_this_method": false}, "notes_on_the_results": {"notes": ["Every transition is moved up by 2.26 eV, which makes the least direct gap 6.16 eV, as in HSE06. The band gap in HSE06 is 6.10 eV, and without phonons nothing is absorbed between the two.", "The transition across r²SCAN+rVV10's least direct gap, at Γ, is forbidden or nearly so: its Kane energy 2|p|²/m is under 0.01 eV. The first transition at that point whose mean Kane energy is 1 eV or more lies 2.18 eV higher.", "The polarisations' onsets lie close together: their spread, from where one reaches 1 per μm to where all do, is 0.02 eV.", "Up to 13 eV, the mean ε₂, smoothed by 0.1 eV, has peaks of 0.38 at 6.5 eV, 1.6 at 7.9 eV, 2.6 at 8.8 eV and 3.4 at 10.8 eV.", "The remaining notes are on the crystal's structure and ground state.", "The crystal's relaxation moved far from the starting structure.", "Another structure of this formula, one built by analogy with a form of NaGdCl₄, in space group P-1, lies 46 meV per atom below the crystal.", "The magnetic order is undecided, since the lowest states are too close to rank with confidence."]}, "run_times": {"this_property": ["HSE06 single point with band energies (12 atoms, 16 k-points, bands at 4 k-points, spin-polarised): 20 s on 16 vCPUs (AMD EPYC 9R45).", "r²SCAN+rVV10 single point with independent-particle optics (12 atoms, 96 k-points, 48-point k-mesh for the optics, 146 bands, k·p interpolation between the k-points, spin-polarised): 1.8 min on 16 vCPUs (Intel Xeon).", "r²SCAN+rVV10 single point with independent-particle optics (12 atoms, 96 k-points, 1 k-point for the optics, 56 empty bands, spin-polarised): 2.0 min on 16 vCPUs (Intel Xeon).", "Together these used 65 vCPU-minutes."]}}